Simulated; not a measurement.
{"formula": "CsAgO", "space_group": "I4/mmm", "property": "point defect", "of": {"defect": "interstitial H"}, "method": {"name": "DD-RSH-CAM supercell at one k-point, with the atoms held where r²SCAN+rVV10 left them after a search in PBEsol, and corrected for its size", "program": "VASP 6.6.1, with our DFT code for the band gap and the permittivities, and pydefect 0.10.1 for the correction"}, "notes": ["Charges from +1 to −1 were calculated, in a supercell of 48 atoms whose images lie 11.8 Å apart. There, at one mean-value k-point, away from Γ, VASP relaxed ten defect structures with PBEsol, and then, with r²SCAN+rVV10, the best at each charge that the defect held. A relaxation stops, often at its first step in the second functional, once it is predicted to gain under 4 meV more in the first or 8 meV in the second, and that gain is counted. One that runs out of steps may have up to 50 meV left. The size correction (after Kumagai and Oba) uses a static permittivity of 6.4 to 7.0 by axis.", "VASP then ran DD-RSH-CAM on four of the defect's structures and on the perfect cell, with the atoms held. Those are the states that were stable in r²SCAN or might become so, and the hybrid hasn't tested any other charge. The valence-band top is the perfect cell's highest level, moved by r²SCAN's step from its k-point to the true top, and the gap of 4.3 eV is DD-RSH-CAM's by our DFT code. DD-RSH-CAM's share of exact exchange falls from 100% at short range to 27% at long range, which is the inverse of the crystal's electronic permittivity, and is half way between at 0.4 Å.", "Only its likeliest places were calculated, so a lower one may have been missed. Only the nearest neighbours are listed, so longer bonds may be left out.", "In our tests on nine oxides of Zn, Cd or main-group metals, DD-RSH-CAM's gap was always wider than the measured one, by 0.7 eV on average. So this gap may be too wide, and levels may lie nearer one edge or both than is given.", "The remaining notes are on the crystal's structure and ground state.", "A measured crystal that otherwise matches it is reported with a distortion to a lower symmetry, which the calculated one lacks.", "r²SCAN+rVV10 puts Cu's and Ag's filled d levels too high, so such a compound's gap is typically 0.8 to 1.5 eV too narrow, and can close."], "caution": "Some of these results are doubtful; see the notes after them.", "structure": {"cell": {"a": 10.131, "c": 6.129}, "sites": [["Cs", "8i", 0.3036, 0, 0], ["Ag", "8h", 0.3572, 0.3572, 0], ["O", "8j", 0.2144, 0.5, 0]], "relaxed_in": "r²SCAN+rVV10", "starting_structure": "a measured one from the Crystallography Open Database"}, "values": {"host_band_gap_eV": 4.31, "stable_charges": [1, 0, -1], "transition_levels": [{"charges": "+1/0", "above_valence_band_eV": 3.48, "below_conduction_band_eV": 0.83}, {"charges": "0/-1", "above_valence_band_eV": 3.8, "below_conduction_band_eV": 0.51}]}, "ground_state": {"method": "r²SCAN+rVV10", "program": "our DFT code", "energy_above_hull_meV_per_atom": 0, "magnetic_order": "none"}, "notes_on_the_results": {"notes": ["As the Fermi level rises through the gap, the defect's charge goes from +1 to 0, then −1. (+1/0) lies 3.48 eV above the valence-band top and 0.83 eV below the conduction-band bottom. (0/−1) lies 3.80 eV above the valence-band top and 0.51 eV below the conduction-band bottom.", "Counting from the valence-band top, the study from r²SCAN+rVV10's energies, in HSE06's gap of 2.7 eV, has (+1/0) at 1.92 eV; (0/−1) unsettled at 2.39 eV. That puts (+1/0) 0.83 eV below HSE06's conduction-band bottom. That study's energy at a charge of 0 isn't plain r²SCAN's, whose self-interaction tends to spread a carrier. The trapped electron's energy is taken from its orbital, as calculated in the same structure without that carrier. Not all of that study's levels are settled.", "At a charge of +1, it has 1 O at 0.97 Å. At a charge of 0, with one unpaired electron and 90% of the atoms' spin on two Ag and three O, it has 1 O at 0.97 Å. At a charge of −1, it has 2 Ag at 2.04 Å and 1 Cs at 2.99 Å.", "With self-interaction taken out, the study in r²SCAN traps an electron 0.83 eV from the conduction-band bottom, at a charge of 0. Methods can differ by half an eV or more on such a carrier, even on one structure.", "The remaining notes are on the crystal's structure and ground state.", "The crystal's relaxation began in space group I4/m with 12 atoms in the primitive cell, and ended within 0.03 Å of the higher symmetry of space group I4/mmm.", "Learned potentials relaxed some other structures of this formula and put them higher, and DFT didn't calculate them, so one may still be lower."], "on_the_method": {"known_error": "This sort of defect wasn't checked systematically, but donors' levels deeper than 0.1 eV were 0.4 eV from measured ones on average, and anion vacancies' 0.2 eV."}}, "run_times": {"this_property": ["Our DFT code, r²SCAN DFPT permittivity and Born charges with their ground state (12 atoms, 45 k-points, further k-points of its own for the field's response): 19 s on 16 vCPUs (AMD EPYC).", "Our DFT code, RPA@r²SCAN dielectric matrix at one q-point with its ground state (12 atoms, 3 k-points, 1,312 empty bands, 150 eV screening cutoff): 53 s on 16 vCPUs (Intel Xeon).", "Our DFT code, DD-RSH-CAM single point (12 atoms, 45 k-points): 35 s on 16 vCPUs (AMD EPYC).", "Our DFT code, r²SCAN single point, 2 runs (12 atoms): 8 s (32 k-points) and 17 s (160 k-points) on 4 vCPUs (AMD EPYC).", "Our DFT code, r²SCAN single point with band energies, 2 runs (12 atoms, 32 k-points): 7 s (bands at 3 k-points) and 16 s (bands at 34 k-points) on 4 vCPUs (AMD EPYC).", "Our DFT code, HSE06 single point (12 atoms, 45 k-points): 41 s on 16 vCPUs (AMD EPYC).", "Our DFT code, r²SCAN single point with band energies (12 atoms, 81 k-points, bands at 4 k-points): 13 s on 4 vCPUs (AMD EPYC).", "Our DFT code, r²SCAN DFPT Γ-point phonons, permittivity and Born charges with their ground state (12 atoms, 45 k-points, further k-points of its own for the field's response): 34 s on 16 vCPUs (AMD EPYC).", "pydefect, finite-size charge corrections, 18 runs: 2 s each on 4 vCPUs, summing to 36 s.", "Its runs, timed or not, include those on the perfect crystal, and the semilocal search for the defect's structures."]}}